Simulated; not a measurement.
{"formula": "RaTiGe3O9", "space_group": "P-6c2", "property": "electric field gradients and quadrupole couplings", "method": {"name": "r²SCAN", "program": "dft", "known_error": "In our tests on 74 crystals, 83 quadrupole couplings of various elements lay typically 10% from the measured ones, and within 25% four times in five, though small ones can be far off."}, "notes": ["The gradients are for atoms at rest. Vzz is the tensor's principal value of largest size. A coupling is the size of eQVzz/h, for the isotope's tabulated quadrupole moment Q (Stone, IAEA, INDC(NDS)-0833, 2021). A site's number counts its element's sites in the structure's order.", "We haven't compared a gradient at Ra with measurement, so the known error doesn't cover it.", "The values leave out spin–orbit coupling.", "The remaining notes are on the crystal's structure and ground state.", "Nearly all the compounds of Ra from which the hull is built are copies of like elements' compounds, so a missing competing phase is likelier than usual.", "In a wide-gap oxide of Ti, V, Nb, Ta, Mo or W, the gap in r²SCAN is typically 0 to 15% below the measured edge of absorption, by our tests."], "structure": {"cell": {"a": 6.897, "c": 10.184}, "sites": [["Ra", "2a", 0, 0, 0], ["Ti", "2c", "1/3", "2/3", 0], ["Ge", "6k", 0.4493, 0.0339, 0.25], ["O", "6k", 0.3946, 0.2606, 0.25], ["O", "12l", 0.1084, 0.4253, 0.1082]], "relaxed_in": "r²SCAN", "starting_structure": "a guess, made by putting other elements into another crystal's structure, with its cell estimated from like compounds, by learned potentials and a fit to DFT's volumes"}, "values": {"sites": {"Ra": {"Vzz_1e21_V_per_m2": 32.0, "asymmetry": 0.0}, "Ti": {"Vzz_1e21_V_per_m2": -0.54, "asymmetry": 0.0, "Vzz_axis": "along c", "isotope": "49Ti", "quadrupole_coupling_size_MHz": 3.22, "highest_NQR_line_MHz": 0.69}, "Ge": {"Vzz_1e21_V_per_m2": 7.67, "asymmetry": 0.62, "isotope": "73Ge", "quadrupole_coupling_size_MHz": 36.4, "highest_NQR_line_MHz": 5.87}, "O1": {"Vzz_1e21_V_per_m2": 11.1, "asymmetry": 0.66, "isotope": "17O", "quadrupole_coupling_size_MHz": 6.85, "highest_NQR_line_MHz": 1.92}, "O2": {"Vzz_1e21_V_per_m2": 9.39, "asymmetry": 0.22, "isotope": "17O", "quadrupole_coupling_size_MHz": 5.82, "highest_NQR_line_MHz": 1.73}}}, "ground_state": {"method": "r²SCAN", "program": "dft", "energy_above_hull_meV_per_atom": 11, "magnetic_order": "none"}, "run_times": {"this_property": ["r²SCAN single point with electric field gradients (28 atoms, 144 k-points): 81 s on 4 vCPUs (Intel Xeon)."]}}